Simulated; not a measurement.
{"material": "P6₄22 TaSi₂(0001) on Pnma PdGe(101)", "family": "joints between two conductors", "design": {"substrate": "PdGe", "film": "TaSi2", "fit": 1}, "method": "One abrupt interface between two stoichiometric slabs in vacuum, at 0 K, with the film strained to the substrate. Indices are on the axes of each space group's standard setting. Each crystal was relaxed beforehand in r²SCAN+rVV10 in VASP. The learned potential PET-MAD ranked its faces and endings, and with D3 chose the arrangement, and but for magnetic metals and some other magnets set the film's thinning and inner displacements and each slab's far face, which DFT holds as they are. r²SCAN+rVV10 in our DFT code (PAW, 480 eV, dipole correction) relaxed up to 6 Å on each side of the interface, and the same atoms of each slab alone, for up to three pairs of endings. The values are those of the pair with the highest work of separation less the cost of its two cuts, which is the potential's less what the bare slabs gain in DFT.", "check_against_measurements": {"summary": "The works were compared with published values for 30 pairs. The 6 pairs of solid elements, whose values rest on estimated surface energies, were 0.27 J/m² off (root mean square), but the 24 of a metal on a carbide, nitride or boride, mostly measured as liquid drops and then raised by 28% (the median by which the solid metals' calculated surface energies exceed their liquids' measured surface tensions), were 1.3 J/m² too high on average, and their differences hardly beat predicting none (1.15 against 1.26 J/m²). The work functions of 41 faces, nearly all of elements, were 0.31 eV off, and 0.11 eV too low on average. Works between other compounds, and the distance, are unchecked. About a fifth of the library was added after this comparison: most of its magnets, ordered alloys and semimetals, every crystal of over 24 atoms, and those with Pr, Nd or a noble gas.", "properties": {"work of separation": {"bar": "missed, with an error in a change of 1.18 J/m², against a bar of 0.45 and 1.44 for predicting no change", "least_change_taken_as_resolved": "1.45 J/m²"}, "contact potential": {"bar": "missed, with an error in a change of 0.41 eV, against a bar of 0.30 and 0.82 for predicting no change", "least_change_taken_as_resolved": "0.45 eV"}}}, "warnings": ["Nothing tests how far the two crystals would react in time, or whether this interface could be grown. Other faces, endings or oxygen contents can give very different values."], "substrate": {"formula": "PdGe", "space_group": "Pnma", "lattice_lengths_A": [5.766, 3.518, 6.301], "face": "(101)", "cells_in_the_ending": 1, "outer_planes_before_relaxing": "Pd₂Ge, Ge at 0.9 Å, Ge at 1.8 Å, Pd₂Ge at 2.6 Å", "on_the_relaxed_bare_face": "each element's outermost atom lies at a depth of 0.0 Å for Ge and 0.1 Å for Pd", "bare_work_function_eV": 4.7}, "film": {"formula": "TaSi2", "space_group": "P6_422", "lattice_lengths_A": [4.767, 4.767, 6.553], "face": "(0001)", "cells_in_the_ending": 1, "outer_planes_before_relaxing": "TaSi₂, TaSi₂ at 2.2 Å", "on_the_relaxed_bare_face": "each element's outermost atom lies at a depth of 0.0 Å for Si and 0.2 Å for Ta", "note": "The lattice lengths are the unstrained crystal's, and the bare levels the strained film's.", "bare_work_function_eV": 4.38}, "fit": "6 cells of TaSi₂(0001) on 4 of PdGe(101), with [1-100] along [10-1], in 120.2 Å² and 204 atoms; the film is strained by +3.4% and −1.6% in the plane and −0.2% along its normal", "values": {"work_of_separation_J_per_m2": 3.22, "shortest_distance_across_A": 2.3, "contact_potential_eV": -0.32}, "standard_errors": {}, "definitions": {"work_of_separation_J_per_m2": "The energy to part the interface into two relaxed slabs, with the film still strained.", "shortest_distance_across_A": "The shortest distance between an atom of the substrate and one of the film.", "contact_potential_eV": "The film's work function less the substrate's, on the bare faces that join."}, "search": ["the learned potential PET-MAD, with D3's dispersion, relaxed 32 placings of 2 pairs of endings, and has a work of separation of 3.29 J/m² for this one", "PdGe ends, before relaxing and in one cell of its face, in Pd₂Ge, Ge at 0.9 Å, Ge at 1.8 Å, Pd₂Ge at 2.6 Å", "TaSi₂ ends, before relaxing and in one cell of its face, in TaSi₂, TaSi₂ at 2.2 Å", "TaSi₂ is chiral, and the search may have laid it in either hand"], "other_endings": ["in the same DFT with PdGe ending in Ge, Pd₂Ge at 0.8 Å, Pd₂Ge at 2.5 Å, which ranks 0.30 J/m² behind: contact potential −0.52 eV and work of separation 2.87 J/m², with a bare work function of 4.90 eV for PdGe and Si–Pd nearest across (its joined cell's furthest atom, of Ge, moved 1.24 Å; less sure, for a rearranged joined cell)"], "bonding": "shortest distance across 2.30 Å (Si–Pd, the film's atom first); contacts within 1.17 times their covalent radii and 0.7 Å of both atoms' shortest: Si–Pd 13.3 per nm² at 2.30–2.74 Å, Si–Ge 2.5 per nm² at 2.55–2.64 Å, Ta–Ge 6.7 per nm² at 2.57–3.16 Å, Ta–Pd 4.2 per nm² at 2.99–3.08 Å", "structure": {"cell_A": [[0.0, 8.541, 0.0], [-14.073, 0.0, 0.0], [0.0, 0.0, 38.4]], "symbols": "Pd Pd Ge Ge Ge Ge Pd Pd Pd Pd Ge Ge Ge Ge Pd Pd Pd Pd Ge Ge Ge Ge Pd Pd Pd Pd Ge Ge Ge Ge Pd Pd Pd Pd Ge Ge Ge Ge Pd Pd Pd Pd Ge Ge Ge Ge Pd Pd Pd Pd Ge Ge Ge Ge Pd Pd Pd Pd Ge Ge Ge Ge Pd Pd Pd Pd Ge Ge Ge Ge Pd Pd Pd Pd Ge Ge Ge Ge Pd Pd Pd Pd Ge Ge Ge Ge Pd Pd Pd Pd Ge Ge Ge Ge Pd Pd Ta Si Si Ta Si Si Ta Si Si Ta Si Si Ta Si Si Ta Si Si Ta Si Si Ta Si Si Ta Si Si Ta Si Si Ta Si Si Ta Si Si Ta Si Si Ta Si Si Ta Si Si Ta Si Si Ta Si Si Ta Si Si Ta Si Si Ta Si Si Ta Si Si Ta Si Si Ta Si Si Ta Si Si Ta Si Si Ta Si Si Ta Si Si Ta Si Si Ta Si Si Ta Si Si Ta Si Si Ta Si Si Ta Si Si Ta Si Si Ta Si Si Ta Si Si", "substrate_atoms": 96, "positions_from_the_learned_potential_A": [[-7.92, 4.09, 7.35], [-9.68, 8.37, 7.37], [-7.92, 1.62, 7.23], [-7.92, 6.56, 7.86], [-9.68, 4.45, 8.96], [-9.67, 0.86, 9.58], [-7.91, 2.62, 9.83], [-9.68, 6.87, 9.85], [-7.92, 0.15, 11.42], [-9.67, 4.38, 11.46], [-7.92, 6.21, 11.6], [-7.92, 2.64, 12.28], [-9.68, 0.5, 13.2], [-9.64, 5.45, 13.91], [-7.93, 7.28, 14.07], [-9.68, 2.99, 14.06], [-7.77, 4.83, 15.7], [-9.65, 0.41, 15.65], [-7.91, 2.37, 15.88], [-7.96, 7.29, 16.71], [-9.69, 5.35, 17.36], [-9.56, 1.43, 17.84], [-8.07, 3.42, 18.33], [-10.27, 7.66, 18.42], [-4.4, 4.09, 7.35], [-6.16, 8.37, 7.37], [-4.4, 1.62, 7.23], [-4.4, 6.56, 7.86], [-6.16, 4.45, 8.96], [-6.15, 0.86, 9.58], [-4.39, 2.62, 9.83], [-6.16, 6.87, 9.85], [-4.4, 0.15, 11.42], [-6.16, 4.38, 11.46], [-4.4, 6.21, 11.6], [-4.4, 2.64, 12.28], [-6.16, 0.5, 13.2], [-6.16, 5.48, 13.84], [-4.38, 7.29, 13.96], [-6.11, 2.98, 14.07], [-4.54, 4.8, 15.75], [-6.24, 0.53, 15.68], [-4.36, 2.29, 15.91], [-4.59, 7.29, 16.35], [-6.11, 5.02, 17.82], [-6.0, 1.77, 18.04], [-3.92, 3.32, 18.31], [-6.06, 7.68, 18.36], [-0.88, 4.09, 7.35], [-2.64, 8.37, 7.37], [-0.88, 1.62, 7.23], [-0.88, 6.56, 7.86], [-2.64, 4.45, 8.96], [-2.63, 0.86, 9.58], [-0.87, 2.62, 9.83], [-2.64, 6.87, 9.85], [-0.88, 0.15, 11.42], [-2.64, 4.38, 11.46], [-0.88, 6.21, 11.6], [-0.88, 2.64, 12.28], [-2.64, 0.5, 13.2], [-2.63, 5.45, 13.95], [-0.92, 7.28, 14.06], [-2.67, 2.99, 14.08], [-0.72, 4.87, 15.72], [-2.59, 0.46, 15.69], [-0.9, 2.38, 15.85], [-0.95, 7.3, 16.66], [-2.6, 5.27, 17.45], [-2.33, 1.29, 18.33], [-1.01, 3.49, 18.22], [-3.16, 7.53, 18.25], [-11.43, 4.09, 7.35], [-13.2, 8.37, 7.37], [-11.44, 1.62, 7.23], [-11.44, 6.56, 7.86], [-13.19, 4.45, 8.96], [-13.19, 0.86, 9.58], [-11.43, 2.62, 9.83], [-13.2, 6.87, 9.85], [-11.44, 0.15, 11.42], [-13.19, 4.38, 11.46], [-11.44, 6.21, 11.6], [-11.43, 2.64, 12.28], [-13.19, 0.5, 13.2], [-13.23, 5.5, 13.81], [-11.41, 7.29, 13.95], [-13.2, 2.99, 14.05], [-11.55, 4.81, 15.61], [-13.29, 0.52, 15.65], [-11.43, 2.3, 15.85], [-11.58, 7.27, 16.36], [-13.04, 5.08, 17.8], [-13.1, 1.79, 17.97], [-11.03, 3.42, 18.2], [-13.12, 7.73, 18.24], [-7.1, 1.27, 31.06], [-4.72, 2.67, 31.17], [-9.48, 8.43, 31.17], [-8.28, 7.68, 28.98], [-8.28, 2.07, 28.96], [-5.93, 0.48, 28.96], [-9.45, 1.27, 26.79], [-7.15, 2.73, 26.81], [-7.06, 8.36, 26.8], [-7.1, 1.27, 24.65], [-4.72, 2.74, 24.64], [-9.5, 8.35, 24.65], [-8.29, 7.65, 22.49], [-8.28, 2.08, 22.52], [-5.94, 0.45, 22.45], [-9.48, 1.4, 20.38], [-7.08, 2.53, 20.36], [-7.23, 8.51, 20.3], [-11.79, 1.27, 31.06], [-9.42, 2.67, 31.17], [-0.1, 8.43, 31.17], [-12.97, 7.68, 28.98], [-12.97, 2.07, 28.96], [-10.62, 0.48, 28.96], [-0.07, 1.27, 26.79], [-11.84, 2.73, 26.81], [-11.75, 8.36, 26.8], [-11.79, 1.27, 24.65], [-9.41, 2.74, 24.65], [-0.11, 8.35, 24.65], [-12.97, 7.67, 22.47], [-13.0, 2.07, 22.5], [-10.62, 0.45, 22.47], [-0.11, 1.3, 20.32], [-11.91, 2.7, 20.35], [-11.79, 0.0, 20.26], [-9.45, 5.54, 31.06], [-7.07, 6.95, 31.17], [-11.83, 4.16, 31.17], [-10.62, 3.41, 28.98], [-10.63, 6.34, 28.96], [-8.27, 4.75, 28.96], [-11.8, 5.54, 26.79], [-9.5, 7.0, 26.81], [-9.41, 4.09, 26.8], [-9.45, 5.55, 24.65], [-7.05, 7.01, 24.65], [-11.84, 4.08, 24.64], [-10.62, 3.4, 22.49], [-10.66, 6.33, 22.45], [-8.27, 4.75, 22.47], [-11.82, 5.53, 20.26], [-9.38, 6.73, 20.35], [-9.47, 4.24, 20.26], [-2.41, 1.27, 31.06], [-0.03, 2.67, 31.17], [-4.79, 8.43, 31.17], [-3.59, 7.68, 28.98], [-3.59, 2.07, 28.96], [-1.24, 0.48, 28.96], [-4.76, 1.27, 26.79], [-2.46, 2.73, 26.81], [-2.37, 8.36, 26.8], [-2.42, 1.27, 24.65], [-0.02, 2.74, 24.65], [-4.81, 8.35, 24.65], [-3.6, 7.69, 22.49], [-3.63, 2.04, 22.49], [-1.2, 0.5, 22.51], [-4.73, 1.18, 20.29], [-2.5, 2.71, 20.4], [-2.26, 8.27, 20.38], [-0.06, 5.54, 31.06], [-11.76, 6.95, 31.17], [-2.44, 4.16, 31.17], [-1.24, 3.41, 28.98], [-1.25, 6.34, 28.96], [-12.97, 4.75, 28.96], [-2.41, 5.54, 26.79], [-0.11, 7.0, 26.81], [-0.03, 4.09, 26.8], [-0.07, 5.54, 24.65], [-11.75, 7.01, 24.64], [-2.47, 4.08, 24.65], [-1.24, 3.41, 22.51], [-1.25, 6.33, 22.48], [-12.94, 4.76, 22.48], [-2.4, 5.49, 20.3], [-0.12, 6.92, 20.27], [-0.02, 4.18, 20.33], [-4.76, 5.54, 31.06], [-2.38, 6.95, 31.17], [-7.14, 4.16, 31.17], [-5.93, 3.41, 28.98], [-5.94, 6.34, 28.96], [-3.58, 4.75, 28.96], [-7.1, 5.54, 26.79], [-4.81, 7.0, 26.81], [-4.72, 4.09, 26.8], [-4.76, 5.54, 24.65], [-2.37, 7.01, 24.64], [-7.15, 4.08, 24.64], [-5.93, 3.43, 22.46], [-5.93, 6.35, 22.46], [-3.56, 4.76, 22.48], [-7.08, 5.52, 20.32], [-4.69, 6.88, 20.25], [-4.77, 4.34, 20.32]], "relaxed_positions_A": [[-7.92, 4.09, 7.35], [-9.68, 8.37, 7.37], [-7.92, 1.62, 7.23], [-7.92, 6.56, 7.86], [-9.68, 4.45, 8.96], [-9.67, 0.86, 9.58], [-7.91, 2.62, 9.83], [-9.68, 6.87, 9.85], [-7.92, 0.15, 11.42], [-9.67, 4.38, 11.46], [-7.92, 6.21, 11.6], [-7.92, 2.64, 12.28], [-9.68, 0.5, 13.2], [-9.65, 5.45, 13.92], [-7.92, 7.26, 14.06], [-9.66, 3.01, 14.06], [-7.76, 4.83, 15.72], [-9.62, 0.41, 15.66], [-7.92, 2.37, 15.9], [-7.94, 7.28, 16.68], [-9.69, 5.39, 17.4], [-9.57, 1.46, 17.85], [-8.09, 3.44, 18.41], [-10.33, 7.67, 18.49], [-4.4, 4.09, 7.35], [-6.16, 8.37, 7.37], [-4.4, 1.62, 7.23], [-4.4, 6.56, 7.86], [-6.16, 4.45, 8.96], [-6.15, 0.86, 9.58], [-4.39, 2.62, 9.83], [-6.16, 6.87, 9.85], [-4.4, 0.15, 11.42], [-6.16, 4.38, 11.46], [-4.4, 6.21, 11.6], [-4.4, 2.64, 12.28], [-6.16, 0.5, 13.2], [-6.16, 5.46, 13.84], [-4.4, 7.29, 13.96], [-6.13, 2.97, 14.09], [-4.57, 4.8, 15.79], [-6.24, 0.53, 15.69], [-4.36, 2.3, 15.9], [-4.58, 7.3, 16.36], [-6.13, 5.01, 17.85], [-5.97, 1.79, 18.07], [-3.91, 3.32, 18.37], [-6.07, 7.68, 18.39], [-0.88, 4.09, 7.35], [-2.64, 8.37, 7.37], [-0.88, 1.62, 7.23], [-0.88, 6.56, 7.86], [-2.64, 4.45, 8.96], [-2.63, 0.86, 9.58], [-0.87, 2.62, 9.83], [-2.64, 6.87, 9.85], [-0.88, 0.15, 11.42], [-2.64, 4.38, 11.46], [-0.88, 6.21, 11.6], [-0.88, 2.64, 12.28], [-2.64, 0.5, 13.2], [-2.65, 5.44, 13.98], [-0.92, 7.28, 14.06], [-2.67, 2.99, 14.1], [-0.73, 4.84, 15.72], [-2.6, 0.46, 15.71], [-0.9, 2.36, 15.84], [-0.94, 7.29, 16.64], [-2.6, 5.27, 17.46], [-2.29, 1.29, 18.28], [-1.0, 3.49, 18.24], [-3.16, 7.55, 18.28], [-11.43, 4.09, 7.35], [-13.2, 8.37, 7.37], [-11.44, 1.62, 7.23], [-11.44, 6.56, 7.86], [-13.19, 4.45, 8.96], [-13.19, 0.86, 9.58], [-11.43, 2.62, 9.83], [-13.2, 6.87, 9.85], [-11.44, 0.15, 11.42], [-13.19, 4.38, 11.46], [-11.44, 6.21, 11.6], [-11.43, 2.64, 12.28], [-13.19, 0.5, 13.2], [-13.22, 5.49, 13.82], [-11.41, 7.28, 13.98], [-13.19, 2.99, 14.07], [-11.53, 4.82, 15.64], [-13.26, 0.53, 15.65], [-11.4, 2.3, 15.85], [-11.56, 7.28, 16.39], [-13.05, 5.08, 17.8], [-13.11, 1.79, 17.98], [-11.04, 3.46, 18.21], [-13.13, 7.74, 18.27], [-7.1, 1.29, 31.12], [-4.73, 2.69, 31.23], [-9.48, 8.45, 31.23], [-8.28, 7.7, 29.04], [-8.28, 2.09, 29.03], [-5.93, 0.5, 29.03], [-9.45, 1.29, 26.85], [-7.15, 2.75, 26.87], [-7.06, 8.38, 26.87], [-7.11, 1.29, 24.71], [-4.72, 2.76, 24.69], [-9.51, 8.37, 24.7], [-8.28, 7.67, 22.55], [-8.28, 2.11, 22.54], [-5.95, 0.46, 22.48], [-9.49, 1.36, 20.42], [-7.07, 2.47, 20.38], [-7.27, 8.48, 20.28], [-11.79, 1.29, 31.12], [-9.42, 2.69, 31.23], [-0.1, 8.45, 31.23], [-12.97, 7.7, 29.04], [-12.98, 2.09, 29.03], [-10.62, 0.5, 29.03], [-0.07, 1.29, 26.85], [-11.84, 2.75, 26.87], [-11.76, 8.38, 26.87], [-11.8, 1.3, 24.7], [-9.4, 2.76, 24.7], [-0.12, 8.37, 24.7], [-12.96, 7.68, 22.5], [-13.01, 2.1, 22.52], [-10.62, 0.47, 22.53], [-0.12, 1.33, 20.36], [-11.89, 2.71, 20.33], [-11.81, 0.01, 20.27], [-9.45, 5.56, 31.12], [-7.07, 6.96, 31.23], [-11.83, 4.18, 31.23], [-10.63, 3.43, 29.04], [-10.63, 6.36, 29.03], [-8.28, 4.77, 29.03], [-11.8, 5.56, 26.85], [-9.5, 7.02, 26.87], [-9.41, 4.11, 26.87], [-9.45, 5.57, 24.7], [-7.04, 7.02, 24.7], [-11.84, 4.1, 24.69], [-10.62, 3.39, 22.51], [-10.65, 6.38, 22.49], [-8.28, 4.75, 22.5], [-11.82, 5.6, 20.28], [-9.36, 6.76, 20.37], [-9.52, 4.27, 20.27], [-2.41, 1.29, 31.12], [-0.04, 2.69, 31.23], [-4.79, 8.45, 31.23], [-3.59, 7.7, 29.04], [-3.59, 2.09, 29.03], [-1.24, 0.5, 29.03], [-4.76, 1.29, 26.85], [-2.46, 2.75, 26.87], [-2.37, 8.38, 26.87], [-2.43, 1.29, 24.7], [-0.02, 2.75, 24.7], [-4.82, 8.37, 24.69], [-3.59, 7.73, 22.51], [-3.63, 2.1, 22.51], [-1.21, 0.49, 22.55], [-4.7, 1.16, 20.32], [-2.48, 2.69, 20.41], [-2.26, 8.32, 20.37], [-0.07, 5.56, 31.12], [-11.76, 6.96, 31.23], [-2.45, 4.18, 31.23], [-1.24, 3.43, 29.04], [-1.25, 6.36, 29.03], [-12.97, 4.77, 29.03], [-2.42, 5.56, 26.85], [-0.12, 7.02, 26.87], [-0.03, 4.11, 26.87], [-0.07, 5.56, 24.7], [-11.74, 7.02, 24.69], [-2.48, 4.1, 24.7], [-1.24, 3.45, 22.53], [-1.26, 6.37, 22.52], [-12.93, 4.77, 22.51], [-2.4, 5.53, 20.35], [-0.14, 6.99, 20.29], [-0.01, 4.21, 20.32], [-4.76, 5.56, 31.12], [-2.38, 6.96, 31.23], [-7.14, 4.18, 31.23], [-5.94, 3.43, 29.04], [-5.94, 6.36, 29.03], [-3.59, 4.77, 29.03], [-7.11, 5.56, 26.85], [-4.81, 7.02, 26.87], [-4.72, 4.11, 26.87], [-4.76, 5.56, 24.7], [-2.37, 7.02, 24.69], [-7.16, 4.1, 24.68], [-5.93, 3.47, 22.47], [-5.93, 6.38, 22.51], [-3.56, 4.76, 22.51], [-7.09, 5.55, 20.37], [-4.68, 6.9, 20.26], [-4.77, 4.41, 20.32]], "largest_force_eV_per_A": 0.042}, "run_times": ["structure search with the learned potential PET-MAD and D3 (204 atoms): 363 s on 16 vCPUs (AMD EPYC).", "r²SCAN+rVV10 relaxation of a slab in our DFT code, 5 runs (96 to 204 atoms): 171 to 888 s each on 16 vCPUs (AMD EPYC, Intel Xeon).", "r²SCAN+rVV10 single point of a slab in our DFT code, 5 runs (96 to 204 atoms): 36 to 626 s each on 16 vCPUs (AMD EPYC, Intel Xeon)."]}